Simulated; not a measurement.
{"material": "amorphous Si₀.₉Ti₀.₁O₁.₂₂N₀.₅₂ on 4H-SiC", "family": "amorphous insulators on GaN and silicon carbide", "design": {"channel": "4H-SiC", "host": "Si", "guest": "Ti", "share": 0.1, "nitrogen": 0.3}, "what": "one cell of amorphous Si₀.₉Ti₀.₁O₁.₂₂N₀.₅₂", "formula": "Ti4N22O51Si38", "method": "Quenched from the melt with the learned potential PET-MAD, which also gave the vibrations, and relaxed with its cell in r²SCAN (our DFT code). The gap with vibrations is from one snapshot, so its difference from the gap at rest is noisy. A gap is at Γ. It passes over one filled level for every 20 anions, and up to as many empty ones that are spread over fewer than ten atoms. The optical permittivity is from r²SCAN in VASP.", "check_against_measurements": {"summary": "Barriers for holes were compared with 18 photoemission values from three groups, mostly of simple oxides on GaN. A change of insulator within one group's values was 0.63 eV off, against 1.03 eV for predicting no change, but among the metal oxides alone it was hardly better than predicting no change. Barriers for electrons failed the same check (1.6 eV off, no better than no change), and oxynitrides, the interface's own dipole and the other properties are unchecked.", "properties": {"barrier for holes": {"bar": "missed, with an error in a change of 0.63 eV, where 0.5 was allowed and predicting no change gives 1.03", "least_change_taken_as_resolved": "0.65 eV"}}, "failed": {"barrier for electrons": "an error in a change of 1.63 eV, against a bar of 0.50 and 1.60 for predicting no change"}}, "known_limit": "Against 12 measured cases on GaN and SiC, ten of this method's conduction edges were within about 0.8 eV, as often high as low. MgO's was about 3 eV too low, and that of an oxide of Al and Ti 1.5 eV too high. So a change in the barrier for electrons between insulators was no better than predicting none.", "caveats": ["By our own rule, a cell is partly crystallised if its cations' strongest Bragg peak is over half a perfect crystal's. Glassy ones have 0.15 to 0.4 of it, and some lie between.", "The hybrid's gaps of these glasses can miss those of real films by about 2 eV either way. Silica's is 9.9 eV against a measured 8.9 (Afanas'ev and Stesmans, 2000), and MgO's barriers on GaN are 2.3 eV for holes and 0.1 for electrons, against a measured 1.2 and 2.8 (Supardan and colleagues, 2019)."], "quench_ps": 14.1, "partly_crystallised": false, "density_g_cm3": 2.467, "optical_permittivity_zz": 2.719, "gap_ev": {"r2scan": 2.871, "hse06": 4.047, "dielectric_dependent_pbe0": 5.983, "dielectric_dependent_pbe0_with_vibrations": 5.939}, "cations": {"Si": {"anions_around": 3.947, "median_bond_angstrom": 1.643}, "Ti": {"anions_around": 4.75, "median_bond_angstrom": 1.88}}, "largest_force_left_ev_angstrom": 0.023, "structure_from_learned_potential": {"lattice_angstrom": [[11.719, 0.0, 0.0], [0.0, 11.719, 0.0], [0.0, 0.0, 11.719]], "sites_fractional": [["Si", 0.0458, 0.3686, 0.7886], ["O", 0.2305, 0.1979, 0.6993], ["O", 0.53, 0.5969, 0.5962], ["O", 0.4237, 0.2221, 0.4557], ["N", 0.0922, 0.0306, 0.5991], ["O", 0.9684, 0.8823, 0.4781], ["Si", 0.0533, 0.5266, 0.116], ["Si", 0.7023, 0.0253, 0.3211], ["N", 0.9796, 0.8524, 0.9338], ["Si", 0.3064, 0.2447, 0.1679], ["N", 0.2896, 0.291, 0.0249], ["O", 0.4141, 0.4539, 0.4466], ["Si", 0.5071, 0.341, 0.7001], ["Ti", 0.4516, 0.9273, 0.5912], ["O", 0.752, 0.5422, 0.8759], ["O", 0.583, 0.4112, 0.789], ["O", 0.5557, 0.5306, 0.9756], ["Si", 0.4812, 0.0059, 0.1565], ["O", 0.9336, 0.4521, 0.7719], ["O", 0.5367, 0.0534, 0.556], ["Si", 0.2908, 0.7078, 0.4507], ["Si", 0.9114, 0.3089, 0.1944], ["N", 0.32, 0.9932, 0.6655], ["O", 0.1714, 0.8191, 0.1965], ["Si", 0.647, 0.4585, 0.9008], ["Si", 0.1812, 0.7069, 0.2741], ["O", 0.4476, 0.6784, 0.1091], ["N", 0.5737, 0.7265, 0.2913], ["O", 0.8006, 0.6888, 0.2886], ["N", 0.3958, 0.1282, 0.1242], ["O", 0.7993, 0.3174, 0.4811], ["N", 0.9682, 0.4303, 0.1646], ["O", 0.1201, 0.0955, 0.0027], ["O", 0.51, 0.2254, 0.9415], ["Si", 0.4459, 0.3361, 0.3768], ["Si", 0.1754, 0.9439, 0.6815], ["O", 0.3336, 0.8059, 0.5464], ["N", 0.1496, 0.7335, 0.4163], ["O", 0.9363, 0.0855, 0.8878], ["Si", 0.6201, 0.2542, 0.0229], ["Si", 0.2622, 0.9213, 0.1755], ["O", 0.5228, 0.8512, 0.7114], ["Si", 0.2101, 0.0168, 0.9346], ["N", 0.753, 0.9409, 0.8495], ["N", 0.1385, 0.7995, 0.6412], ["N", 0.5909, 0.344, 0.3539], ["Si", 0.3391, 0.1212, 0.7414], ["Si", 0.3849, 0.183, 0.9852], ["O", 0.0507, 0.0418, 0.3542], ["O", 0.8312, 0.9738, 0.0462], ["Si", 0.8442, 0.203, 0.4198], ["Si", 0.6822, 0.6538, 0.2202], ["Si", 0.178, 0.3686, 0.9575], ["Si", 0.2692, 0.7244, 0.6556], ["O", 0.1722, 0.4266, 0.8245], ["Si", 0.5513, 0.6608, 0.0197], ["N", 0.7298, 0.8946, 0.3834], ["O", 0.0406, 0.3026, 0.6664], ["Si", 0.8855, 0.9551, 0.9095], ["Si", 0.4095, 0.5209, 0.568], ["Si", 0.0068, 0.0185, 0.4831], ["O", 0.5677, 0.3247, 0.1309], ["Si", 0.8458, 0.5577, 0.7764], ["O", 0.1813, 0.2166, 0.2241], ["O", 0.1139, 0.605, 0.2167], ["O", 0.9986, 0.6258, 0.0241], ["O", 0.7002, 0.348, 0.9605], ["N", 0.6946, 0.1357, 0.0445], ["O", 0.6702, 0.6949, 0.0861], ["N", 0.927, 0.1935, 0.0962], ["N", 0.053, 0.2934, 0.9161], ["O", 0.6642, 0.5178, 0.2179], ["N", 0.3263, 0.096, 0.8846], ["N", 0.5914, 0.3048, 0.5838], ["O", 0.9233, 0.6661, 0.8108], ["O", 0.9319, 0.2427, 0.3204], ["Si", 0.6694, 0.363, 0.4765], ["N", 0.4524, 0.2039, 0.7027], ["O", 0.5361, 0.7416, 0.9066], ["Si", 0.1615, 0.1211, 0.3239], ["Ti", 0.8355, 0.7687, 0.418], ["O", 0.18, 0.1905, 0.4442], ["O", 0.2543, 0.9359, 0.037], ["O", 0.6922, 0.7202, 0.4985], ["Ti", 0.6771, 0.9858, 0.9714], ["O", 0.5322, 0.9584, 0.0365], ["O", 0.9162, 0.1208, 0.5076], ["O", 0.7222, 0.133, 0.4062], ["O", 0.7703, 0.3177, 0.2085], ["O", 0.6896, 0.4998, 0.4803], ["N", 0.2933, 0.6086, 0.5625], ["O", 0.808, 0.0499, 0.2371], ["O", 0.2409, 0.0197, 0.271], ["Si", 0.6503, 0.38, 0.2268], ["Si", 0.0061, 0.1705, 0.9747], ["O", 0.9422, 0.6874, 0.5111], ["N", 0.3309, 0.7243, 0.7815], ["Ti", 0.1252, 0.1944, 0.5932], ["N", 0.4023, 0.8886, 0.2052], ["Si", 0.5046, 0.1863, 0.5641], ["O", 0.4028, 0.4284, 0.6692], ["Si", 0.4586, 0.7703, 0.7996], ["Si", 0.6154, 0.8065, 0.4051], ["Si", 0.6672, 0.5982, 0.5699], ["Si", 0.0547, 0.7697, 0.5195], ["N", 0.3292, 0.6906, 0.312], ["O", 0.3701, 0.3259, 0.262], ["O", 0.5053, 0.8611, 0.4565], ["O", 0.5794, 0.0291, 0.2559], ["Si", 0.818, 0.1003, 0.1097], ["O", 0.763, 0.5894, 0.6678], ["O", 0.1614, 0.4745, 0.044], ["Si", 0.9682, 0.7177, 0.9296], ["Si", 0.4392, 0.7488, 0.2307], ["O", 0.1586, 0.9591, 0.8191]]}, "structure_after_r2scan": {"lattice_angstrom": [[11.712, 0.089, -0.393], [0.089, 11.675, 0.086], [-0.393, 0.086, 11.746]], "sites_fractional": [["Si", 0.0385, 0.363, 0.7798], ["O", 0.2448, 0.2013, 0.6783], ["O", 0.5266, 0.5945, 0.5901], ["O", 0.4321, 0.2148, 0.46], ["N", 0.1062, 0.0303, 0.5856], ["O", 0.9728, 0.8813, 0.4702], ["Si", 0.0444, 0.5313, 0.1155], ["Si", 0.7075, 0.0228, 0.3191], ["N", 0.9648, 0.8622, 0.9135], ["Si", 0.3008, 0.2431, 0.1664], ["N", 0.2807, 0.2964, 0.0258], ["O", 0.4097, 0.4461, 0.4479], ["Si", 0.5181, 0.3376, 0.7058], ["Ti", 0.4609, 0.9251, 0.5934], ["O", 0.7698, 0.5302, 0.8883], ["O", 0.5959, 0.4125, 0.7925], ["O", 0.5675, 0.5357, 0.9746], ["Si", 0.4753, 0.0044, 0.1525], ["O", 0.9272, 0.4485, 0.7516], ["O", 0.5505, 0.0487, 0.5708], ["Si", 0.2958, 0.7087, 0.4473], ["Si", 0.9064, 0.3139, 0.1932], ["N", 0.3325, 0.9892, 0.6719], ["O", 0.1688, 0.8173, 0.1838], ["Si", 0.6578, 0.4573, 0.9095], ["Si", 0.1802, 0.7084, 0.269], ["O", 0.4506, 0.6743, 0.1092], ["N", 0.5733, 0.7269, 0.2969], ["O", 0.8007, 0.6818, 0.306], ["N", 0.3906, 0.1295, 0.1231], ["O", 0.8035, 0.3147, 0.483], ["N", 0.9579, 0.4365, 0.1605], ["O", 0.11, 0.0975, 0.9898], ["O", 0.4994, 0.235, 0.9459], ["Si", 0.4463, 0.3304, 0.3807], ["Si", 0.1874, 0.9434, 0.6767], ["O", 0.3442, 0.8027, 0.5454], ["N", 0.1534, 0.7401, 0.4086], ["O", 0.9134, 0.0981, 0.8854], ["Si", 0.6132, 0.253, 0.0322], ["Si", 0.258, 0.9209, 0.1686], ["O", 0.5362, 0.8375, 0.709], ["Si", 0.2041, 0.0243, 0.9262], ["N", 0.7284, 0.9534, 0.8561], ["N", 0.1522, 0.7999, 0.6357], ["N", 0.5899, 0.3441, 0.3606], ["Si", 0.3479, 0.1219, 0.7408], ["Si", 0.3768, 0.191, 0.9856], ["O", 0.0501, 0.0392, 0.3423], ["O", 0.835, 0.9745, 0.0478], ["Si", 0.8461, 0.2062, 0.4138], ["Si", 0.6802, 0.6519, 0.2335], ["Si", 0.1652, 0.3732, 0.9572], ["Si", 0.2809, 0.7205, 0.6519], ["O", 0.1637, 0.4222, 0.8216], ["Si", 0.5555, 0.6617, 0.0268], ["N", 0.7319, 0.8943, 0.3906], ["O", 0.0387, 0.2907, 0.6631], ["Si", 0.868, 0.9667, 0.9062], ["Si", 0.4087, 0.5148, 0.5666], ["Si", 0.013, 0.0167, 0.4708], ["O", 0.5604, 0.3241, 0.1363], ["Si", 0.8465, 0.5541, 0.7815], ["O", 0.1753, 0.214, 0.2131], ["O", 0.1149, 0.601, 0.2188], ["O", 0.9888, 0.6428, 0.034], ["O", 0.6986, 0.3439, 0.978], ["N", 0.6865, 0.1303, 0.0551], ["O", 0.673, 0.6981, 0.1003], ["N", 0.923, 0.1962, 0.0975], ["N", 0.0387, 0.2993, 0.9138], ["O", 0.6568, 0.5174, 0.2262], ["N", 0.3176, 0.1064, 0.8816], ["N", 0.6007, 0.3018, 0.5924], ["O", 0.93, 0.6585, 0.8139], ["O", 0.9345, 0.2485, 0.3214], ["Si", 0.6732, 0.3612, 0.4855], ["N", 0.4655, 0.1997, 0.709], ["O", 0.5457, 0.7505, 0.9177], ["Si", 0.1588, 0.1191, 0.3141], ["Ti", 0.836, 0.7644, 0.4319], ["O", 0.1796, 0.19, 0.4325], ["O", 0.2488, 0.9405, 0.0309], ["O", 0.6904, 0.7215, 0.5051], ["Ti", 0.6688, 0.9762, 0.9867], ["O", 0.5181, 0.9643, 0.0303], ["O", 0.9238, 0.1182, 0.4978], ["O", 0.7243, 0.1364, 0.396], ["O", 0.7663, 0.3197, 0.214], ["O", 0.6947, 0.4983, 0.4929], ["N", 0.2946, 0.6063, 0.5579], ["O", 0.814, 0.0423, 0.2406], ["O", 0.2385, 0.0165, 0.2656], ["Si", 0.6451, 0.3788, 0.2344], ["Si", 0.9933, 0.1766, 0.9724], ["O", 0.9552, 0.6866, 0.5144], ["N", 0.3458, 0.7159, 0.7798], ["Ti", 0.1278, 0.1957, 0.5798], ["N", 0.3999, 0.8867, 0.1998], ["Si", 0.5157, 0.1818, 0.5735], ["O", 0.4101, 0.4242, 0.6708], ["Si", 0.4708, 0.7676, 0.801], ["Si", 0.6144, 0.8121, 0.4077], ["Si", 0.6624, 0.5993, 0.5737], ["Si", 0.0656, 0.771, 0.5135], ["N", 0.3304, 0.6918, 0.31], ["O", 0.3653, 0.3199, 0.2652], ["O", 0.5055, 0.869, 0.4537], ["O", 0.5823, 0.0205, 0.2503], ["Si", 0.8191, 0.0985, 0.1141], ["O", 0.7513, 0.5981, 0.6826], ["O", 0.1448, 0.4802, 0.0388], ["Si", 0.9619, 0.7273, 0.9285], ["Si", 0.4378, 0.7463, 0.2291], ["O", 0.1599, 0.9607, 0.8096]]}, "run_times": ["r²SCAN and HSE06 on the channel's crystal in our DFT code (8 atoms): 8 s on 16 vCPUs (Intel Xeon).", "melt, quench and vibrations of the glass with PET-MAD, 6 runs (115 atoms): 1,601 to 1,998 s each on 4 vCPUs (Intel Xeon).", "r²SCAN relaxation of the glass in our DFT code, 6 runs (115 atoms): 264 to 386 s each on 16 vCPUs (Intel Xeon).", "levels of the glass in our DFT code, once with HSE06 and twice with dielectric-dependent PBE0, 6 runs (115 atoms): 275 to 444 s each on 16 vCPUs (Intel Xeon).", "melt and quench of the insulator on the channel with PET-MAD, 10 runs (288 atoms): 692 to 4,522 s each on 16 vCPUs (AMD EPYC, Intel Xeon).", "r²SCAN relaxation of the stack in our DFT code, 10 runs (384 atoms): 198 to 765 s each on 16 vCPUs (Intel Xeon)."]}